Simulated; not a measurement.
{"series": "Zn in conducting carbides, on a metal's site", "what_changes": "the host", "about": "These values are gathered from the members' own records, and the series may have further members that aren't given here. A pair of members is compared in the methods that have both. The methods disagree on it if two put it in opposite orders, each by more than any stated margin, and it's otherwise too close to tell if one is within that margin. Signs are counted likewise. A percentage is null where the mean size is within the margin. Agreement between methods doesn't show that they're right.", "quantities": [{"quantity": "the solution energy from the guest's element, with the replaced atom going to its own pure element, in eV", "methods_and_checks": ["Calculated in the DFT code at 0 K, at r²SCAN's structures, which began from a learned potential's search. The other methods are single points. These solution energies haven't been checked against measurements."], "members": [{"member": "TiC (Ti site)", "r²SCAN": 6.42, "PBEsol": 6.43, "RPBE": 6.12, "optB86b-vdW": 6.34}, {"member": "Ti₂AlC (Al site)", "r²SCAN": 0.72, "PBEsol": 0.72, "RPBE": 0.66, "optB86b-vdW": 0.7}, {"member": "Ti₂AlC (Ti site)", "r²SCAN": 3.16, "PBEsol": 3.17, "RPBE": 3.04, "optB86b-vdW": 3.09}, {"member": "Ti₃SiC₂ (Ti site)", "r²SCAN": 3.78, "PBEsol": 3.81, "RPBE": 3.62, "optB86b-vdW": 3.74}, {"member": "V₂AlC (Al site)", "r²SCAN": 0.55, "PBEsol": 0.49, "RPBE": 0.5, "optB86b-vdW": 0.5}, {"member": "V₂AlC (V site)", "r²SCAN": 2.68, "PBEsol": 2.78, "RPBE": 2.68, "optB86b-vdW": 2.71}, {"member": "ZrC (Zr site)", "r²SCAN": 6.6, "PBEsol": 6.59, "RPBE": 6.23, "optB86b-vdW": 6.48}, {"member": "NbC (Nb site)", "note": "Its own record lists a doubt.", "r²SCAN": 3.83, "PBEsol": 4.13, "RPBE": 3.88, "optB86b-vdW": 4.0}, {"member": "Mo₂C (Mo site)", "r²SCAN": 1.54, "PBEsol": 1.73, "RPBE": 1.65, "optB86b-vdW": 1.67}, {"member": "hexagonal MoC (Mo site)", "r²SCAN": 4.22, "PBEsol": 4.28, "RPBE": 4.1, "optB86b-vdW": 4.21}, {"member": "HfC (Hf site)", "r²SCAN": 6.66, "PBEsol": 6.67, "RPBE": 6.28, "optB86b-vdW": 6.54}, {"member": "TaC (Ta site)", "r²SCAN": 3.43, "PBEsol": 3.8, "RPBE": 3.51, "optB86b-vdW": 3.66}, {"member": "Ta₂AlC (Al site)", "r²SCAN": 0.5, "PBEsol": 0.48, "RPBE": 0.46, "optB86b-vdW": 0.48}, {"member": "Ta₂AlC (Ta site)", "r²SCAN": 2.68, "PBEsol": 2.79, "optB86b-vdW": 2.69}, {"member": "Ta₂C (Ta site)", "r²SCAN": 2.98, "PBEsol": 3.12, "RPBE": 2.96, "optB86b-vdW": 3.01}, {"member": "WC (W site)", "r²SCAN": 4.81, "PBEsol": 4.87, "RPBE": 4.67, "optB86b-vdW": 4.79}, {"member": "W₂C (W site)", "r²SCAN": 1.14, "PBEsol": 1.37, "RPBE": 1.28, "optB86b-vdW": 1.31}]}, {"quantity": "the migration barrier of the guest and a vacancy as a pair, along the easiest direction, in eV", "methods_and_checks": ["Calculated in the DFT code at 0 K, at r²SCAN's structures, which began from a learned potential's search. The other methods are single points. In compounds, activation energies were on average 51% off the measured ones, and 9 of 10 were too high. That misses our mark for the values."], "members": [{"member": "Ti₂AlC (Al site)", "r²SCAN": 0.88, "PBEsol": 0.88, "RPBE": 0.82, "optB86b-vdW": 0.82}, {"member": "V₂AlC (Al site)", "r²SCAN": 0.83, "PBEsol": 0.79, "RPBE": 0.73, "optB86b-vdW": 0.75}, {"member": "ZrC (Zr site)", "note": "Its own record lists a doubt.", "r²SCAN": 4.26, "PBEsol": 4.94, "RPBE": 4.15, "optB86b-vdW": 4.54}, {"member": "NbC (Nb site)", "note": "Its own record lists a doubt.", "r²SCAN": 4.23, "PBEsol": 4.42, "RPBE": 4.01, "optB86b-vdW": 4.35}, {"member": "Mo₂C (Mo site)", "r²SCAN": 2.7, "PBEsol": 2.87, "RPBE": 2.74, "optB86b-vdW": 2.74}, {"member": "hexagonal MoC (Mo site)", "note": "Its own record lists a doubt.", "PBEsol": 3.21, "RPBE": 2.72, "optB86b-vdW": 2.88}, {"member": "HfC (Hf site)", "note": "Its own record lists a doubt.", "r²SCAN": 5.23, "PBEsol": 6.02, "RPBE": 5.29, "optB86b-vdW": 5.42}, {"member": "Ta₂AlC (Al site)", "r²SCAN": 0.66, "PBEsol": 0.69, "RPBE": 0.64, "optB86b-vdW": 0.65}, {"member": "Ta₂C (Ta site)", "note": "Its own record lists a doubt.", "r²SCAN": 3.41, "PBEsol": 3.17, "optB86b-vdW": 3.21}, {"member": "WC (W site)", "PBEsol": 3.31, "RPBE": 3.08, "optB86b-vdW": 3.22}, {"member": "W₂C (W site)", "r²SCAN": 2.92, "PBEsol": 2.79, "RPBE": 2.87, "optB86b-vdW": 2.76}]}, {"quantity": "the activation energy at a fixed concentration of vacancies, in eV", "methods_and_checks": ["Calculated in the DFT code at 0 K, at r²SCAN's structures, which began from a learned potential's search. The other methods are single points. In compounds, activation energies were on average 51% off the measured ones, and 9 of 10 were too high. That misses our mark for the values."], "members": [{"member": "Ti₂AlC (Al site)", "r²SCAN": 0.81, "PBEsol": 0.8, "RPBE": 0.75, "optB86b-vdW": 0.75}, {"member": "V₂AlC (Al site)", "r²SCAN": 0.89, "PBEsol": 0.84, "RPBE": 0.77, "optB86b-vdW": 0.8}, {"member": "ZrC (Zr site)", "note": "Its own record lists a doubt.", "r²SCAN": 1.55, "RPBE": 1.55}, {"member": "NbC (Nb site)", "note": "Its own record lists a doubt.", "r²SCAN": 4.31, "PBEsol": 4.49, "RPBE": 4.09, "optB86b-vdW": 4.43}, {"member": "Mo₂C (Mo site)", "r²SCAN": 2.5, "PBEsol": 2.65, "optB86b-vdW": 2.52}, {"member": "hexagonal MoC (Mo site)", "note": "Its own record lists a doubt.", "r²SCAN": 2.11, "PBEsol": 2.42, "RPBE": 2.15, "optB86b-vdW": 2.32}, {"member": "HfC (Hf site)", "note": "Its own record lists a doubt.", "r²SCAN": 2.82, "RPBE": 2.77, "optB86b-vdW": 2.82}, {"member": "Ta₂AlC (Al site)", "r²SCAN": 0.73, "PBEsol": 0.73, "RPBE": 0.69, "optB86b-vdW": 0.71}, {"member": "Ta₂C (Ta site)", "note": "Its own record lists a doubt.", "PBEsol": 2.31, "RPBE": 2.34, "optB86b-vdW": 2.38}, {"member": "WC (W site)", "r²SCAN": 2.49, "PBEsol": 2.72, "RPBE": 2.49, "optB86b-vdW": 2.62}, {"member": "W₂C (W site)", "r²SCAN": 2.72, "PBEsol": 2.7, "RPBE": 2.71, "optB86b-vdW": 2.62}]}, {"quantity": "the binding energy of the lowest pair of the guest and a vacancy, positive where they attract, in eV", "methods_and_checks": ["Calculated in the DFT code at 0 K, at r²SCAN's structures, which began from a learned potential's search. The other methods are single points. In compounds, activation energies were on average 51% off the measured ones, and 9 of 10 were too high. That misses our mark for the values."], "members": [{"member": "Ti₂AlC (Al site)", "r²SCAN": 0.07, "PBEsol": 0.08, "RPBE": 0.07, "optB86b-vdW": 0.06}, {"member": "V₂AlC (Al site)", "r²SCAN": -0.05, "PBEsol": -0.05, "RPBE": -0.05, "optB86b-vdW": -0.05}, {"member": "ZrC (Zr site)", "note": "Its own record lists a doubt.", "r²SCAN": 2.71}, {"member": "NbC (Nb site)", "note": "Its own record lists a doubt.", "r²SCAN": -0.08, "PBEsol": -0.07, "RPBE": -0.07, "optB86b-vdW": -0.07}, {"member": "Mo₂C (Mo site)", "r²SCAN": 0.2, "PBEsol": 0.22, "RPBE": 0.21, "optB86b-vdW": 0.23}, {"member": "hexagonal MoC (Mo site)", "note": "Its own record lists a doubt.", "r²SCAN": 0.5, "PBEsol": 0.79, "RPBE": 0.57, "optB86b-vdW": 0.56}, {"member": "HfC (Hf site)", "note": "Its own record lists a doubt.", "r²SCAN": 2.41}, {"member": "Ta₂AlC (Al site)", "r²SCAN": -0.07, "PBEsol": -0.05, "RPBE": -0.05, "optB86b-vdW": -0.05}, {"member": "Ta₂C (Ta site)", "note": "Its own record lists a doubt.", "r²SCAN": 0.79, "PBEsol": 0.87, "RPBE": 0.85, "optB86b-vdW": 0.83}, {"member": "WC (W site)", "r²SCAN": 0.62, "PBEsol": 0.59, "RPBE": 0.58, "optB86b-vdW": 0.6}, {"member": "W₂C (W site)", "r²SCAN": 0.19, "PBEsol": 0.09, "RPBE": 0.16, "optB86b-vdW": 0.14}]}]}